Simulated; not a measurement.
{"formula": "Sr2Zr7O16", "space_group": "R-3", "property": "a calculation that gave no result", "of": {"calculation": "a search for hops in a learned potential", "settings": {"ion": "Sr", "by": "interstitial"}}, "method": {"name": "a search for hops in a learned potential, for the crystal as relaxed in r²SCAN", "program": "UPET 0.3.1, and the DFT code"}, "notes": ["The remaining notes are on the crystal's structure and ground state.", "The gap in r²SCAN is typically 20 to 30% too narrow, by our tests."], "structure": {"cell": {"a": 6.417, "c": 26.833}, "sites": [["Sr", "6c", 0, 0, 0.3335], ["Zr", "3a", 0, 0, 0], ["Zr", "18f", 0.0015, 0.3715, 0.885], ["O", "6c", 0, 0, 0.2367], ["O", "6c", 0, 0, 0.4283], ["O", "18f", 0.0057, 0.2802, 0.9577], ["O", "18f", 0.0135, 0.2898, 0.1367]], "relaxed_in": "r²SCAN", "starting_structure": "a calculated one from the Materials Project"}, "ground_state": {"method": "r²SCAN", "program": "dft", "energy_above_hull_meV_per_atom": 0, "magnetic_order": "none"}, "notes_on_the_results": {"notes": ["No barrier is given for interstitial Sr, since the search in the learned potential failed to reach the saddle of a hop that may decide the barrier, and a second search, in PET-OMat, gave no sound path either. So DFT had no sound path to calculate. The search ran in the learned potential PET-MAD, in a supercell of 100 atoms that repeats every 11.6 Å, with the crystal's lattice held. The interstitial and its saddles were then relaxed again in a cell of 200 atoms (12.8 Å), whose energies are given. The potential has no notion of charge. The interstitial can rest in several forms. Form A is at (0.04, 0.33, 0.38), with 7 O at 2.27 to 2.53 Å, 4 Zr at 2.80 to 3.18 Å and 2 Sr at 2.80 Å. Form B, which is 0.16 eV higher, is at (0.00, 0.00, 0.11), with 6 O at 2.29 to 2.43 Å and 4 Zr at 2.80 to 3.02 Å. Energies are counted from the interstitial's lowest form. The interstitial's lowest hops are one from form A to form A, in which 2 atoms move together, by 2.35 and 2.32 Å, with its saddle at 1.03 eV; one from form A to form A, in which 2 atoms move, but not in step, by 2.35 and 2.35 Å, at 1.52 eV; one from form A to form A, of 2.84 Å, at 1.52 eV; one from form A to form A, in which 2 atoms move, but not in step, by 2.32 and 2.32 Å, at 1.55 eV; one from form A to form B, of 2.93 Å, at 2.03 eV. Of 31 candidate hops, 11 were followed to a saddle, and 5 of those proved to be several hops in a row. The search dropped 3 of the 31 beforehand, for lying over about 5 eV halfway or for sliding to another resting place. As the potential relaxes them, without DFT, the hops that it followed to a saddle cross the crystal in the ab plane at 1.52 eV, which is at best an upper limit. That figure doesn't count as a value. Halfway along, and roughly relaxed by the potential in the smaller cell, one hop whose saddle wasn't reached lies at 0.62 eV. The search broke down there, so that is no result. Its band had its highest image at 13.03 eV when given up, which is no result either. The search was then repeated with PET-OMat as the potential. As the potential relaxes them, without DFT, the hops that it followed to a saddle cross the crystal in the ab plane at 2.06 eV, which is at best an upper limit. That figure doesn't count as a value. Halfway along, and roughly relaxed by the potential in the smaller cell, 2 hops whose saddles weren't reached lie at 1.59 eV and 1.92 eV. The search broke down there, so that is no result. Their bands had their highest images at 3.60 eV and 3.04 eV when given up, which is no result either. Every barrier, place, length and energy here, but the perfect crystal's, comes from structures that the learned potential relaxed and DFT didn't. Fixed settings of the search for hops, unless a run says otherwise: BFGS relaxes the defect's forms to 0.015 eV/Å or for 150 steps, whichever comes first. Each hop is first relaxed halfway along, in up to 5 of the roomiest ways past the atoms in between. Only hops that may bear on a barrier, and a few more, get a band, by one of those ways. Another way gets one only if its middle lies below that band's top, so a lower way can be missed. A band starts with 5 to 9 images between its ends, and has springs of 1 eV/Å² and the improved tangent. FIRE moves it to 0.3 eV/Å or for 25 steps, and then, with its top image climbing and looser limits for the others, to 0.04 eV/Å or for 80 steps. A band that passes a resting place is split there. A top image that hasn't settled is then moved on its own, by BFGS. A hop is given up if its ends relax to other places, if over 0.12 eV/Å is left on its top image, or if an atom jumps over 2.2 Å between images. In a larger cell BFGS relaxes each form and saddle to 0.01 eV/Å or for 110 steps, with a saddle kept from moving along its unstable mode, or along its band if none is found. It counts as lost there if its fastest atom's distance to one of its 4 nearest neighbours changes by over 0.3 Å. Any band still running 120 minutes into the search is stopped, and so is any relaxation at 180 minutes. Fixed settings of the denser bands in PET-MAD: up to 12 hops that still have no saddle, and may decide the easiest path or the barrier that was asked for, get such bands from two starts, and keep the lower. Those have 7 to 35 images between their ends, whatever number the run has set, and springs of 5 eV/Å². FIRE moves them whole for up to 250 steps, and only then do their top images climb, by BFGS. They are given up 220 minutes into the search, and in this potential the search's other two limits on time are 180 minutes longer than usual. Within one search, any second potential only recalculates the energies, with no atom moved, and its figures aren't given here."]}, "run_times": {"this_calculation": ["The learned potential PET-MAD, relaxations and nudged elastic bands for an interstitial's hops, then single points of the smaller cell in PET-OMat (101 atoms, at least 11 paths, minima and saddles relaxed again with 201 atoms): 5.1 h on 16 vCPUs (AMD EPYC).", "The learned potential PET-OMat, relaxations and nudged elastic bands for an interstitial's hops, then single points of the smaller cell in PET-MAD (101 atoms, at least 16 paths, minima and saddles relaxed again with 201 atoms): 4.7 h on 16 vCPUs (AMD EPYC).", "Together these used 156 vCPU-hours."]}}